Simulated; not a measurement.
{"formula": "C8H7CuO2S", "space_group": "Pc", "property": "band gap under pressure", "method": {"name": "r²SCAN+rVV10, from cells of slightly less and more volume with the shape and atoms relaxed, at 0 K", "program": "dft", "known_error": "In our tests of r²SCAN on nine mostly stiff crystals without moments, the gap's dE/d ln V was on average 1.0 eV from the measured one and its dE/dP 7 meV per GPa, though a soft crystal's error per GPa can be many times that."}, "notes": ["Its molecules, chains or layers are only weakly bound to one another, so the modulus, and any slope per GPa, is rough.", "The remaining notes are on the crystal's structure and ground state.", "r²SCAN+rVV10 puts Cu's and Ag's filled d levels too high, so such a compound's gap is typically 0.6 to 1.1 eV too narrow, and can close."], "caution": "Some of these results are doubtful; see the notes after them.", "values": {"gap_slope_with_pressure_meV_per_GPa": 16.5, "gap_slope_with_log_volume_eV": -0.33, "least_direct_gap_slope_with_log_volume_eV": -0.33, "hydrostatic_bulk_modulus_GPa": 20.0}, "structure": {"cell": {"a": 3.854, "b": 19.069, "c": 6.259, "beta": 125.39}, "sites": [["Cu", "2a", 0.0205, 0.0213, 0.0108], ["H", "2a", 0.0019, 0.4349, -0.0034], ["H", "2a", 0.1183, 0.2447, 0.2334], ["H", "2a", 0.2067, 0.3063, 0.9194], ["H", "2a", 0.2166, 0.1196, 0.3698], ["H", "2a", 0.3374, 0.4658, 0.3279], ["H", "2a", 0.3027, 0.1809, 0.0571], ["H", "2a", 0.7758, 0.4638, 0.1631], ["C", "2a", 0.0458, 0.438, 0.1842], ["C", "2a", 0.1104, 0.3577, 0.4913], ["C", "2a", 0.1585, 0.2829, 0.5677], ["C", "2a", 0.1601, 0.2302, 0.4137], ["C", "2a", 0.208, 0.2652, 0.8002], ["C", "2a", 0.2129, 0.1606, 0.4896], ["C", "2a", 0.2602, 0.1956, 0.8765], ["C", "2a", 0.2657, 0.1432, 0.723], ["O", "2a", 0.0763, 0.3664, 0.2674], ["O", "2a", 0.1032, 0.4057, 0.6163], ["S", "2a", 0.3613, 0.0554, 0.8407]], "relaxed_in": "r²SCAN+rVV10", "starting_structure": "a measured one from the Crystallography Open Database"}, "ground_state": {"method": "r²SCAN+rVV10", "program": "dft", "energy_above_hull_meV_per_atom": 202, "band_gap_eV": 1.27, "magnetic_order": "none"}, "notes_on_the_results": {"notes": ["With 2% less and more volume (steps of 0.02 in ln V), and the shape and atoms relaxed, the pressure changes by +0.43 and −0.37 GPa, which is a bulk modulus of 20.0 GPa. Each 1% of volume changes a by 0.19%, b by 0.05% and c by 0.51%, and the angles too.", "The r²SCAN+rVV10 gap changes by +9 meV when squeezed and by −5 meV when stretched, so dE/d ln V is −0.33 eV and dE/dP is 16.5 meV per GPa. The two sides differ, so that slope is rough.", "The gap stays direct, so the least direct gap has nearly the same slope.", "Its elastic constants didn't settle whether the structure is mechanically stable, and these results are for it with its symmetry kept.", "A slope of under 1 eV in the volume is within the method's error, so even its sign is unsure.", "The remaining notes are on the crystal's structure and ground state.", "Its volume ends 6% smaller than in the measured structure from which it began. The calculation leaves out thermal and zero-point expansion."]}, "run_times": {"this_property": ["r²SCAN+rVV10 relaxation in a fixed cell, 9 runs (38 atoms, 96 k-points): from 28 s (1 step) to 1.9 min (9 steps) on 16 vCPUs (AMD EPYC), summing to 9.4 min.", "r²SCAN+rVV10 single point with band energies, 3 runs (38 atoms, 24 k-points, bands at 46 k-points): 11 to 15 s each on 16 vCPUs (AMD EPYC), summing to 40 s.", "Together these used 2.7 vCPU-hours."]}}